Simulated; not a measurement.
{"formula": "Mo4Zn5", "space_group": "I4/mmm", "property": "relaxed structure and formation energy", "method": {"name": "r²SCAN", "program": "dft", "known_error": "On alloys and other crystals with few anions or none in our tests, it missed measured formation enthalpies by 0.05 eV per atom and volumes by 1.5% on average. Its competing phases and elements may have used any of our builds. Put on one zero, their energies agreed within 0.13 meV per atom in nine of ten, but about one magnetic run in fifty ended in another state."}, "notes": ["A learned potential took the relaxation's first steps, and DFT finished it. No distortion of lower symmetry was looked for, except any that an order of spins or orbitals brings, so the crystal may be unstable against one.", "The hull is built from a list of measured and predicted phases of these elements, in the same method. Most of those were relaxed by a learned potential and then loosely by DFT, which in a few left the potential's cell as it was.", "In our tests the cohesive energies of 22 transition metals missed by 0.4 eV per atom on average, and a compound carries its elements' errors in proportion.", "The states at the Fermi level are averaged over about 0.1 eV.", "A label such as Zn1 counts that element's sites, in the structure's order.", "The formation energy is relative to bcc Mo and hcp Zn.", "Our list of phases has no other structure of this formula, so none was compared."], "structure": {"cell": {"a": 8.916, "c": 3.313}, "sites": [["Mo", "8i", 0.3317, 0, 0], ["Zn", "2a", 0, 0, 0], ["Zn", "8h", 0.3309, 0.3309, 0]], "relaxed_in": "r²SCAN", "before_relaxation": {"source": "a calculated one from the Open Quantum Materials Database", "space_group": "I4/mmm", "cell": {"a": 9.007, "c": 3.313}, "sites": [["Mo", "8i", 0.3327, 0, 0], ["Zn", "2a", 0, 0, 0], ["Zn", "8h", 0.3309, 0.3309, 0]]}}, "values": {"formation_energy_eV_per_atom": 0.042, "energy_above_hull_meV_per_atom": 99, "cohesive_energy_eV_per_atom": 3.28, "band_gap_eV": 0.0, "states_at_fermi_level_per_eV_per_atom": 0.26, "unenhanced_sommerfeld_coefficient_mJ_per_K2_per_mol_of_atoms": 0.61, "density_g_per_cm3": 8.96, "volume_Å3_per_atom": 14.63, "magnetic_order": "none", "dimensions_of_bonding": 3, "is_polar": false, "nearest_neighbours_Å": {"Zn–Zn": 2.63, "Mo–Zn": 2.67}, "neighbours": {"Mo": "7 Zn (4 at 2.67, 2 at 2.95 and 1 at 2.96 Å) and 7 Mo (4 at 2.69, 1 at 3.00 and 2 at 3.31 Å)", "Zn1": "8 Zn at 2.70 Å and 4 Mo at 2.96 Å", "Zn2": "6 Zn (2 at 2.63, 2 at 2.70 and 2 at 3.02 Å) and 6 Mo (4 at 2.67 and 2 at 2.95 Å)"}, "lowest_mixture_of_other_formulas": [{"formula": "MoZn3", "space_group": "Pm-3m", "share_of_atoms": 0.741, "formation_energy_eV_per_atom": -0.078, "structure_is_from": "OQMD"}, {"formula": "Mo", "share_of_atoms": 0.259}], "energy_above_that_mixture_meV_per_atom": 99}, "notes_on_the_results": {"notes": ["No lower state came from starting with parallel spins.", "Its electrons could fill whole bands, but these overlap the next by at least 1.33 eV."]}, "run_times": {"relaxation_and_ground_state": ["The learned potential PET-MAD, first guess at the structure, which DFT may not use (9 atoms): 17 s on 4 vCPUs (AMD EPYC).", "r²SCAN single point, 5 runs (9 atoms): from 8 s (81 k-points, spin-polarised) to 19 s (375 k-points, spin-polarised, light settings) on 4 vCPUs (Intel Xeon), summing to 62 s.", "r²SCAN relaxation (9 atoms, 375 k-points, 9 steps): 6 s on 16 vCPUs (AMD EPYC).", "r²SCAN single point with band energies (9 atoms, 375 k-points, bands at 159 k-points): 5 s on 16 vCPUs (AMD EPYC).", "Together these used 8.2 vCPU-minutes."]}}